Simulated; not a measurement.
{"formula": "MgGaSn2", "space_group": "Cmmm", "property": "orbital make-up of the electronic states", "method": {"name": "r²SCAN, with Löwdin's projections of the states", "program": "our DFT code", "known_error": "In our tests on 61 crystals, our DFT code and VASP agreed within 0.05 eV on a centre and 1 point on a share nine times in ten, but another choice of orbitals often changes a share by 10 to 60% of itself, and typically moves a centre by 0.1 eV, or by 0.3 for an early metal's d and 0.7 for a metal's p."}, "notes": ["Our DFT code projects the states on free atoms' orbitals, made orthogonal by Löwdin's method, and our own script averages over energy, so counts and shares are approximate.", "A shell's centre is the mean energy of the middle 80% of its filled states, over all its element's atoms, and its marks are the means around their 10% and 90% points. Its count includes its share of the bonds, so a formally empty shell has one too.", "Energies are from the Fermi level, and states are counted down to −17 eV. A shell may have gaps between its marks, so its centre is a mean and needn't be a level. Weight in a distant band can pull a mark far out, and the centre too.", "Densities of states are of both spins, and are converged to about 5%, except beside narrow peaks and in dips. Those at the Fermi level are averaged over about 0.1 eV, so beside a steep edge they take in its tail.", "The rest of the states lies in shells that aren't named, such as most elements' outer s, or in no orbital, as between the atoms. Most metals' empty p shells aren't projected on, so their neighbours' counts and shares take in part of that weight.", "These states are calculated without spin–orbit coupling, which would split Sn 5p.", "The remaining notes are on the crystal's structure and ground state.", "r²SCAN puts grey tin, the reference for Sn, about 0.1 eV per atom too far below white tin, the metal (against the real difference in Mehl et al., arXiv:2010.07168). So a metal's formation energy can be about 0.1 eV too high for each Sn atom, as our fit to measured intermetallics also finds, with a wide scatter. That changes its energy above the hull only where elemental Sn is a competing phase."], "values": {"filled_shells": {"Ga 4s": {"electrons_per_atom": 1.5, "centre_eV": -5.07, "lower_mark_eV": -9.4, "upper_mark_eV": -1.1}, "Ga 4p": {"electrons_per_atom": 1.9, "centre_eV": -4.2, "lower_mark_eV": -9.2, "upper_mark_eV": -0.7}, "Sn 5s": {"electrons_per_atom": 1.6, "centre_eV": -6.83, "lower_mark_eV": -10.1, "upper_mark_eV": -1.9}, "Sn 5p": {"electrons_per_atom": 2.7, "centre_eV": -3.28, "lower_mark_eV": -7.7, "upper_mark_eV": -0.6}}, "states_at_the_fermi_level_per_eV_per_atom": 0.41, "mean_states_per_eV_per_atom_in_ranges_from_the_fermi_level": {"−1.5 to 0 eV": 0.4, "−0.3 to 0 eV": 0.39, "0 to 0.3 eV": 0.43, "0 to 1.5 eV": 0.45}, "shares_at_the_fermi_level_percent": {"Sn 5p": 52, "Ga 4p": 16, "Sn 5s": 10, "Ga 4s": 8, "the rest": 14}, "states_at_the_fermi_level_per_eV_per_atom_of_its_element": {"Ga 4s": 0.12, "Ga 4p": 0.26, "Sn 5s": 0.083, "Sn 5p": 0.42}}, "structure": {"cell": {"a": 6.534, "b": 8.477, "c": 3.337}, "sites": [["Mg", "2a", 0, 0, 0], ["Ga", "2b", 0.5, 0, 0], ["Sn", "4f", 0.25, 0.25, 0.5]], "relaxed_in": "r²SCAN", "starting_structure": "a calculated one from the Alexandria database"}, "ground_state": {"method": "r²SCAN", "program": "our DFT code", "energy_above_hull_meV_per_atom": 172, "magnetic_order": "none"}, "notes_on_the_results": {"notes": ["Within 1.5 eV of the Fermi level the density of states, per eV and atom and averaged over about 0.1 eV, is highest (0.47) at +1.00 eV. Within 1.5 eV of the Fermi level it is lowest (0.38) at −0.55 eV."]}, "run_times": {"this_property": ["Our DFT code, r²SCAN single point with density of states (4 atoms, 539 k-points, 3,380-point k-mesh for the density of states): 47 s on 4 vCPUs (Intel Xeon)."]}}